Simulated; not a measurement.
{"formula": "C8H20AlNO", "space_group": "P-1", "property": "band gap", "method": {"name": "HSE06, without phonons or spin–orbit coupling, but for the values that name the coupling", "program": "dft", "known_error": "In our tests on crystals of molecules or rare-gas atoms, HSE06's gap was 2 to 4.6 eV narrower than our G₀W₀'s and 3.8 narrower than one measured band gap, though 0.3 above one edge of absorption."}, "notes": ["HSE06's band edges were sought on its k-mesh, at points where the ground state's bands lie at or near their edges, and where its own levels pointed to a narrower gap. So a place that symmetry doesn't fix is usually taken from those bands, and is only rough.", "Coordinates of k are in the reciprocal axes of the conventional cell."], "values": {"band_gap_eV": 6.07, "gap_type": "indirect", "valence_top_at": "near k = (0.52, 0.2, 0.02)", "conduction_bottom_at": "Γ", "least_direct_gap_eV": 6.17, "least_direct_gap_at": "Γ", "band_gap_with_spin_orbit_eV": 6.07}, "structure": {"cell": {"a": 7.793, "b": 8.065, "c": 9.274, "alpha": 67.19, "beta": 84.56, "gamma": 69.69}, "sites": [["N", "2i", 0.2442, 0.4278, 0.2089], ["H", "2i", 0.0331, 0.1918, 0.3932], ["H", "2i", 0.0405, 0.585, 0.3185], ["H", "2i", 0.0537, 0.797, 0.0365], ["H", "2i", 0.0923, 0.3037, 0.5025], ["H", "2i", 0.0806, 0.8919, 0.1714], ["H", "2i", 0.1641, 0.8318, 0.7917], ["H", "2i", 0.2043, 0.0583, 0.5453], ["H", "2i", 0.2495, 0.1219, 0.9344], ["H", "2i", 0.2745, 0.7852, 0.0802], ["H", "2i", 0.2799, 0.7056, 0.6728], ["H", "2i", 0.2619, 0.6926, 0.4116], ["H", "2i", 0.2587, 0.0758, 0.2053], ["H", "2i", 0.2792, 0.2672, 0.7431], ["H", "2i", 0.3158, 0.4427, 0.4967], ["H", "2i", 0.3837, 0.6578, 0.8509], ["H", "2i", 0.41, 0.231, 0.3967], ["H", "2i", 0.437, 0.2027, 0.8938], ["H", "2i", 0.4272, 0.9431, 0.3596], ["H", "2i", 0.4434, 0.5453, 0.3399], ["H", "2i", 0.4742, 0.109, 0.1839], ["Al", "2i", 0.1566, 0.4812, 0.9019], ["C", "2i", 0.1435, 0.7761, 0.1294], ["C", "2i", 0.1466, 0.1969, 0.45], ["C", "2i", 0.1727, 0.5858, 0.265], ["C", "2i", 0.2518, 0.6914, 0.7944], ["C", "2i", 0.2905, 0.2457, 0.8664], ["C", "2i", 0.2948, 0.2354, 0.3348], ["C", "2i", 0.3069, 0.5628, 0.3864], ["C", "2i", 0.3678, 0.0828, 0.2659], ["O", "2i", 0.0999, 0.446, 0.1082]], "relaxed_in": "r²SCAN+rVV10", "starting_structure": "a measured one from the Crystallography Open Database"}, "ground_state": {"method": "r²SCAN+rVV10", "program": "dft", "energy_above_hull_meV_per_atom": 201, "band_gap_eV": 4.94, "magnetic_order": "none"}, "notes_on_the_results": {"notes": ["Spin–orbit coupling doesn't change the gap in r²SCAN on this structure, and so is taken not to change HSE06's.", "The remaining notes are on the crystal's structure and ground state.", "Its volume ends 5% smaller than in the measured structure from which it began. The calculation leaves out thermal and zero-point expansion."]}, "run_times": {"this_property": ["HSE06 single point with band energies (62 atoms, 12 k-points, bands at 7 k-points): 28 s on 16 vCPUs (AMD EPYC).", "r²SCAN single point, 2 runs (62 atoms): 6 s (18 k-points) and 20 s (80 k-points) on 16 vCPUs (AMD EPYC).", "r²SCAN single point with band energies, 2 runs (62 atoms, 18 k-points): 9 s (bands at 22 k-points) and 19 s (bands at 106 k-points) on 16 vCPUs (AMD EPYC).", "r²SCAN+SOC single point with band energies (62 atoms, 18 k-points, with a search for the band edges over many further k-points): 21 s on 16 vCPUs (AMD EPYC).", "Together these used 27 vCPU-minutes.", "Of these, the runs added for a study of the band edges with spin–orbit coupling (methods run: r²SCAN, r²SCAN+SOC) used 20 vCPU-minutes.", "A calculation may also rest on runs that weren't added for it."]}}